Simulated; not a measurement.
{"formula": "Pd3Sn", "space_group": "Pm-3m", "property": "relaxed structure and ground state", "method": {"name": "r²SCAN0", "program": "dft", "in_general": "The crystal is relaxed with density functional theory in a plane-wave PAW code, using r²SCAN0, a hybrid of r²SCAN with a quarter of exact exchange, with spin. DFT starts from a learned potential's guess (PET-MAD or PET-OMat) where that lies near the starting structure, and from the starting structure too where the guess goes far. A few collinear magnetic orders are tried wherever a moment survives, and the relaxation keeps the starting symmetry unless such an order lowers it. All this is at 0 K, for perfectly ordered crystals, without zero-point energy, spin–orbit coupling, a Hubbard U or long-range dispersion forces. Here r²SCAN relaxes each crystal first and searches its magnetic orders. r²SCAN0 then relaxes it again on a coarser k-mesh, and its energy is corrected to the usual mesh by the change that r²SCAN shows between the two. In HSE06, where we tested it, that leaves an error of about 2 meV per atom in an insulator, and up to 20 in a metal. Where both functionals give a crystal no moments and a gap of over 0.15 eV, and r²SCAN shows that the coarser mesh displaces its structure, that is corrected in the same way."}, "notes": ["r²SCAN0 began from r²SCAN's result, and ran on a coarser k-mesh. Its energy is corrected to the usual mesh by the change that r²SCAN shows between the two, which in a metal leaves it uncertain by 5 to 20 meV per atom."], "structure": {"cell": {"a": 3.978}, "sites": [["Pd", "3c", 0, 0.5, 0.5], ["Sn", "1a", 0, 0, 0]], "relaxed_in": "r²SCAN0", "starting_structure": "a measured one from the Crystallography Open Database", "before_relaxation": {"space_group": "Pm-3m", "cell": {"a": 3.967}, "sites": [["Pd", "3c", 0, 0.5, 0.5], ["Sn", "1a", 0, 0, 0]]}}, "values": {"volume_Å3_per_atom": 15.73, "density_g_per_cm3": 11.56, "formation_energy_eV_per_atom": -0.646, "band_gap_eV": 0.0, "magnetic_order": "none"}, "measured": ["Measured at an unlisted temperature: a = 3.967 Å (Shelton et al., The Canadian Mineralogist 19, 599, 1981; COD 9004160). The relaxed volume is 0.8% larger."], "notes_on_the_results": {"notes": ["Relaxed Pd₃Sn: space group Pm-3m, 4 atoms in the primitive cell, 15.73 Å³ per atom, 11.56 g/cm³", "Neighbours: Pd has 8 Pd at 2.81 Å and 4 Sn at 2.81 Å [cuboctahedron]. Sn has 12 Pd at 2.81 Å [cuboctahedron]. The shortest Sn–Sn distance is 3.98 Å.", "Formation energy: −0.646 eV per atom, from fcc Pd (space group Fm-3m, ferromagnetic in the lowest state that our search found in r²SCAN0, unlike the real metal) and grey Sn (space group Fd-3m).", "Magnetism: no moments. No lower state with moments came from a search in r²SCAN, or from a start with high spins in r²SCAN0.", "r²SCAN had relaxed the crystal to 16.02 Å³ per atom.", "Band gap (r²SCAN0): none, so it is a metal."]}, "run_times": {"this_calculation": ["r²SCAN single point, 6 runs (4 atoms): from 3 s (500 k-points, spin-polarised, light settings) to 9 s (3,456 k-points) on 4 vCPUs, summing to 28 s.", "r²SCAN relaxation (4 atoms, 9×9×9 k-mesh, 4 steps): 4 s on 4 vCPUs (AMD EPYC 9R45).", "r²SCAN relaxation (4 atoms, 3,456 k-points, 4 steps): 7 s on 16 vCPUs (Intel Xeon).", "r²SCAN0 single point, 3 runs (4 atoms, 500 k-points): from 30 s to 58 s (spin-polarised) on 16 vCPUs, summing to 2.3 min.", "r²SCAN0 relaxation (4 atoms, 500 k-points, 5 steps): 2.9 min on 16 vCPUs (Intel Xeon).", "Together these used 86 vCPU-minutes."]}}